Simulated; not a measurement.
{"material": "amorphous SiO₂/largely crystalline HfO₂ with an oxide layer of 75% P and 25% Sr", "family": "dipole layers between amorphous silica and largely crystalline hafnia", "design": {"dopant": "Sr", "codopant": "P", "share": 75}, "added_cations_1e14_per_cm2": {"P": 5.44, "Sr": 1.81}, "method": "Learned potentials made this structure. NEP89 quenched the two films, and PET-MAD relaxed them, and then, with every mass set to 25 u, melted the middle of the stack at 5000 K, held it at 3200 K for 4.5 ps, cooled it to 1400 K in 9 ps and then to 100 K, and relaxed it. r²SCAN at 500 eV (PAW, Γ point, dipole correction) then relaxed it for up to 12 steps, towards 0.12 eV/Å. Atoms tagged 0 stayed where the potentials put them, and those tagged 2 moved as one body. The undoped stacks' and crystalline oxides' values were calculated beforehand in the DFT code, with the same PAW files. A threshold shift is the vacuum step of a blank, which is the same stack with a layer of HfO₂, less this stack's. In trials with P alone, no chain of bonds joined the silica to the hafnia in 3 of 16 cells. The shift of such a cell is that of two separate faces with the oxide between them, and not of a bonded gate stack.", "check_against_measurements": "This method missed its check: for six elements, differences between mean shifts were 0.32 V off, where 0.25 was allowed and predicting no change gives 0.44. That supports a large change's direction, and not its size. The other quantities are unchecked. No measured shift was compared for P. Measured with Sr alone, in other stacks: the most negative of five caps of unknown dose (Kirsch et al., Applied Physics Letters, 2008), whose shifts were 0.25 to 0.6 V in size (Sivasubramani et al., VLSI Symposium 2007).", "limits": "There is no silicon channel, gate metal or fixed charge, and the layer was put at the interface by hand. The potentials have no explicit long-range electrostatics. PET-MAD's energies favour large dipoles more than r²SCAN's do, so it probably exaggerates differences between layers. The slab's free faces can set its gap. The melt's height is fixed by an assumed volume for each oxide, which the added thickness mostly repeats.", "note": "This is one small glass. Its step scatters from glass to glass by 0.6 to 1.2 V, depending on the layer, so only the mean of many is a prediction. A state's shares are as the DFT code divides it among the atoms, and another division would give other shares.", "zero_of_the_shifts": "The blank only adds HfO₂ to HfO₂, which should shift nothing, yet its vacuum step lies 0.26 ± 0.05 V from that of the stack with no layer, for an unknown cause. So the zero of these shifts is unsure by about that much, and those from the blank were mostly more negative than the measured ones.", "threshold_shift_of_all_cells_V": {"mean": -0.526, "standard_error": 0.096, "cells": 126, "mean_from_the_stack_with_no_layer": -0.262}, "r2SCAN": {"vacuum_step_hafnia_less_silica_eV": -1.559, "slab_gap_eV": 3.818, "highest_filled_state_shares": {"O": 0.94, "Si": 0.0, "Hf": 0.06, "P": 0.0, "Sr": 0.0}, "lowest_empty_state_shares": {"O": 0.4, "Si": 0.0, "Hf": 0.6, "P": 0.0, "Sr": 0.0}, "threshold_shift_V": -0.131, "largest_force_left_eV_per_angstrom": 0.103, "dopants": {"P": {"effective_coordination_number": 3.83, "oxygen_bond_angstrom": 1.532, "share_of_its_oxygens_on_Si": 0.0, "share_of_its_oxygens_on_Hf": 0.6}, "Sr": {"effective_coordination_number": 4.72, "oxygen_bond_angstrom": 2.46, "share_of_its_oxygens_on_Si": 0.45, "share_of_its_oxygens_on_Hf": 0.45}}, "Si_O_Si_bridges": 45, "oxygens_on_one_Si": 6, "O_O_bonds": 0}, "structure_from_the_learned_potentials": {"cell_angstrom": [10.5, 10.5, 30.0], "elements": "O O O O O O O O O Si O O Si Si O Si Si Si O O O O O O O Si O O O O O Si O O O O O O O O O O Si Si Si O Si O O O Si O O O Si Si O O Si Si Si O Si O Si Si O O Si O Si Si O Hf O O O O O O O Hf Hf O O O Hf Hf O Hf O O O Hf Hf O Hf O O O Hf O O O O O O Hf O O O O Hf O O Hf O Hf Hf O O O O Hf O Hf O O O O O Hf O Hf Hf O Hf Hf O Hf O Hf O O O P O P O P O O P O O P O Sr O P O O O O O O O Sr O", "tags": "1001000100101011101011011101100011011110001100100000001011101111101100002221211212211121211222111111121212112122211111221221121112222212212221221111111111111111111111111", "positions_angstrom": [[2.528, 2.528, 10.189], [7.977, 2.748, 6.848], [0.426, 9.484, 7.43], [2.467, 9.569, 12.339], [2.584, 2.646, 5.721], [4.185, 0.449, 6.182], [9.515, 9.741, 5.244], [1.62, 5.646, 9.869], [2.039, 4.202, 7.747], [7.746, 1.691, 8.044], [10.434, 9.866, 12.184], [6.371, 1.012, 7.587], [2.585, 1.09, 9.433], [0.568, 9.525, 5.804], [5.481, 4.43, 13.142], [5.349, 5.21, 9.632], [1.51, 5.601, 11.476], [9.56, 9.828, 8.218], [5.946, 9.283, 10.644], [1.297, 8.131, 5.307], [8.592, 5.936, 10.179], [4.051, 0.464, 9.7], [8.597, 4.931, 5.607], [8.143, 8.635, 11.995], [7.481, 2.242, 9.525], [2.508, 2.704, 11.807], [0.085, 3.268, 6.219], [7.897, 5.483, 12.584], [5.811, 6.416, 10.596], [8.351, 9.051, 7.463], [9.152, 0.88, 8.048], [5.559, 10.349, 6.84], [4.0, 2.426, 12.436], [10.464, 5.574, 11.934], [2.138, 6.81, 7.482], [1.453, 0.19, 10.18], [9.468, 9.402, 9.774], [6.599, 2.416, 12.019], [2.144, 4.245, 12.115], [9.245, 4.48, 8.191], [2.243, 1.184, 7.873], [7.773, 6.522, 7.558], [9.007, 5.072, 11.496], [3.182, 8.242, 11.75], [9.147, 3.828, 6.682], [1.614, 5.299, 5.424], [5.255, 3.338, 11.975], [8.038, 7.598, 5.221], [1.598, 0.23, 5.471], [6.657, 4.666, 8.818], [1.607, 3.85, 6.229], [4.051, 5.562, 8.74], [10.165, 6.702, 6.587], [6.602, 9.758, 5.7], [7.918, 2.205, 11.06], [1.216, 6.734, 6.147], [1.524, 1.564, 12.419], [6.278, 6.804, 13.918], [4.729, 9.474, 9.628], [2.69, 1.112, 6.304], [6.763, 5.29, 13.743], [2.261, 6.921, 12.026], [9.067, 9.747, 11.32], [3.548, 8.43, 10.165], [1.319, 0.059, 11.804], [8.066, 5.465, 8.738], [4.917, 3.947, 10.552], [8.482, 0.766, 11.43], [8.619, 6.443, 6.185], [5.19, 9.317, 8.072], [2.451, 5.576, 8.495], [8.099, 9.102, 5.851], [5.606, 3.979, 22.962], [4.136, 7.48, 24.349], [2.841, 2.233, 24.724], [8.137, 3.946, 18.806], [5.283, 9.23, 24.774], [6.798, 5.964, 21.158], [9.306, 5.343, 20.933], [8.136, 3.981, 22.772], [0.322, 4.593, 18.676], [6.723, 5.73, 23.252], [1.472, 2.233, 23.249], [6.714, 9.061, 21.175], [0.376, 7.341, 20.034], [1.711, 9.243, 21.242], [1.473, 9.232, 23.247], [2.285, 7.355, 20.479], [0.034, 2.23, 24.776], [5.75, 2.065, 19.036], [2.045, 0.588, 16.833], [2.842, 9.234, 24.722], [2.84, 5.736, 24.723], [4.136, 0.48, 24.352], [7.574, 4.126, 20.645], [5.566, 3.931, 19.876], [3.616, 4.011, 20.696], [3.964, 8.888, 20.294], [1.681, 5.418, 21.146], [3.088, 4.234, 18.715], [6.354, 7.759, 11.929], [2.886, 7.482, 22.764], [6.192, 2.922, 17.245], [5.281, 5.729, 24.774], [7.426, 0.711, 18.843], [8.091, 5.732, 24.728], [6.872, 2.127, 21.063], [7.617, 4.28, 16.955], [0.356, 3.982, 22.962], [9.368, 9.505, 20.637], [0.357, 7.482, 22.961], [0.035, 9.231, 24.774], [9.387, 7.481, 24.354], [9.705, 4.551, 16.448], [1.745, 2.644, 21.092], [8.327, 10.294, 17.139], [10.19, 0.593, 17.734], [3.075, 0.166, 20.648], [4.135, 3.979, 24.352], [8.136, 0.481, 22.77], [9.442, 2.431, 20.694], [8.092, 2.233, 24.729], [8.138, 7.48, 22.77], [0.251, 3.966, 20.582], [4.059, 6.076, 20.791], [6.724, 2.232, 23.254], [7.032, 8.706, 17.06], [4.285, 0.826, 18.109], [9.697, 8.843, 16.272], [2.886, 0.482, 22.766], [5.608, 0.482, 22.962], [9.389, 0.48, 24.353], [0.358, 0.481, 22.958], [1.471, 5.733, 23.248], [5.502, 7.54, 20.64], [5.283, 2.23, 24.779], [6.724, 9.231, 23.252], [8.43, 0.697, 20.673], [5.61, 7.48, 22.961], [9.386, 3.981, 24.356], [8.092, 9.234, 24.727], [9.112, 7.515, 20.726], [2.884, 3.982, 22.768], [0.033, 5.732, 24.777], [4.485, 8.099, 12.685], [3.018, 5.421, 17.733], [8.943, 3.451, 11.311], [7.025, 7.44, 17.908], [5.702, 7.338, 18.657], [0.266, 5.188, 17.3], [1.497, 7.81, 15.615], [3.981, 1.539, 15.686], [0.459, 8.097, 16.619], [1.72, 5.058, 16.743], [7.157, 6.21, 17.008], [3.708, 0.483, 16.699], [10.471, 6.749, 17.349], [6.044, 2.077, 14.791], [4.116, 5.588, 16.748], [1.086, 0.066, 17.934], [1.096, 8.98, 17.838], [8.173, 7.468, 18.927], [4.019, 9.571, 16.32], [7.781, 0.856, 15.762], [1.651, 0.469, 19.26], [4.175, 1.902, 20.454], [7.267, 4.323, 14.923], [4.066, 7.525, 15.162], [2.621, 6.688, 18.492]]}, "structure_after_r2SCAN": {"cell_angstrom": [10.5, 10.5, 30.0], "elements": "O O O O O O O O O Si O O Si Si O Si Si Si O O O O O O O Si O O O O O Si O O O O O O O O O O Si Si Si O Si O O O Si O O O Si Si O O Si Si Si O Si O Si Si O O Si O Si Si O Hf O O O O O O O Hf Hf O O O Hf Hf O Hf O O O Hf Hf O Hf O O O Hf O O O O O O Hf O O O O Hf O O Hf O Hf Hf O O O O Hf O Hf O O O O O Hf O Hf Hf O Hf Hf O Hf O Hf O O O P O P O P O O P O O P O Sr O P O O O O O O O Sr O", "tags": "1001000100101011101011011101100011011110001100100000001011101111101100002221211212211121211222111111121212112122211111221221121112222212212221221111111111111111111111111", "positions_angstrom": [[2.642, 2.594, 10.192], [7.977, 2.748, 6.848], [0.426, 9.484, 7.43], [2.556, 9.639, 12.352], [2.584, 2.646, 5.721], [4.185, 0.449, 6.182], [9.515, 9.741, 5.244], [1.621, 5.671, 9.866], [2.039, 4.202, 7.747], [7.746, 1.691, 8.044], [10.512, 9.955, 12.193], [6.371, 1.012, 7.587], [2.635, 1.153, 9.429], [0.568, 9.525, 5.804], [5.705, 4.464, 13.376], [5.377, 5.299, 9.631], [1.547, 5.669, 11.474], [9.56, 9.828, 8.218], [5.996, 9.399, 10.637], [1.297, 8.131, 5.307], [8.666, 6.006, 10.121], [4.102, 0.525, 9.671], [8.597, 4.931, 5.607], [8.203, 8.745, 12.016], [7.487, 2.262, 9.521], [2.605, 2.79, 11.812], [0.085, 3.268, 6.219], [7.898, 5.6, 12.454], [5.9, 6.593, 10.433], [8.351, 9.051, 7.463], [9.152, 0.88, 8.048], [5.559, 10.349, 6.84], [4.075, 2.576, 12.5], [10.499, 5.655, 11.943], [2.138, 6.81, 7.482], [1.511, 0.271, 10.201], [9.507, 9.442, 9.786], [6.688, 2.523, 12.047], [2.181, 4.319, 12.111], [9.245, 4.48, 8.191], [2.243, 1.184, 7.873], [7.773, 6.522, 7.558], [9.065, 5.155, 11.442], [3.244, 8.298, 11.763], [9.147, 3.828, 6.682], [1.614, 5.299, 5.424], [5.359, 3.475, 12.128], [8.038, 7.598, 5.221], [1.598, 0.23, 5.471], [6.657, 4.666, 8.818], [1.607, 3.85, 6.229], [4.051, 5.562, 8.74], [10.165, 6.702, 6.587], [6.602, 9.758, 5.7], [7.966, 2.279, 11.042], [1.216, 6.734, 6.147], [1.63, 1.641, 12.43], [6.459, 6.98, 13.905], [4.761, 9.533, 9.626], [2.69, 1.112, 6.304], [6.966, 5.475, 13.785], [2.297, 6.993, 12.003], [9.145, 9.835, 11.331], [3.597, 8.491, 10.177], [1.408, 0.137, 11.824], [8.066, 5.465, 8.738], [5.008, 4.194, 10.756], [8.568, 0.862, 11.438], [8.619, 6.443, 6.185], [5.19, 9.317, 8.072], [2.451, 5.576, 8.495], [8.099, 9.102, 5.851], [6.353, 4.386, 23.047], [4.884, 7.887, 24.435], [3.588, 2.64, 24.81], [8.732, 4.349, 18.83], [6.03, 9.636, 24.86], [7.531, 6.367, 21.242], [10.026, 5.731, 20.987], [8.883, 4.388, 22.857], [0.948, 4.961, 18.748], [7.47, 6.136, 23.338], [2.219, 2.64, 23.335], [7.444, 9.462, 21.259], [1.094, 7.75, 20.124], [2.439, 9.648, 21.327], [2.22, 9.638, 23.332], [3.008, 7.756, 20.552], [0.781, 2.636, 24.861], [6.484, 2.464, 19.087], [2.862, 0.888, 16.89], [3.589, 9.641, 24.807], [3.587, 6.143, 24.808], [4.883, 0.886, 24.437], [8.304, 4.53, 20.709], [6.267, 4.321, 19.958], [4.354, 4.401, 20.782], [4.684, 9.276, 20.382], [2.402, 5.828, 21.234], [3.725, 4.588, 18.826], [6.434, 7.848, 11.852], [3.633, 7.888, 22.85], [6.841, 3.3, 17.279], [6.028, 6.136, 24.86], [8.18, 1.152, 18.923], [8.838, 6.139, 24.814], [7.596, 2.538, 21.154], [8.247, 4.691, 16.973], [1.103, 4.389, 23.048], [10.065, 9.918, 20.674], [1.104, 7.889, 23.047], [0.782, 9.638, 24.86], [10.134, 7.888, 24.44], [10.347, 4.93, 16.501], [2.466, 3.025, 21.188], [9.074, 10.714, 17.242], [10.977, 0.991, 17.733], [3.803, 0.557, 20.723], [4.882, 4.386, 24.438], [8.884, 0.888, 22.856], [10.139, 2.875, 20.751], [8.84, 2.64, 24.815], [8.885, 7.887, 22.856], [0.993, 4.371, 20.671], [4.782, 6.472, 20.869], [7.471, 2.638, 23.34], [7.738, 9.153, 17.191], [5.079, 1.121, 18.19], [10.328, 9.206, 16.363], [3.633, 0.889, 22.851], [6.355, 0.888, 23.048], [10.136, 0.887, 24.439], [1.105, 0.888, 23.044], [2.219, 6.14, 23.334], [6.225, 7.94, 20.728], [6.03, 2.637, 24.865], [7.471, 9.638, 23.337], [9.156, 1.117, 20.759], [6.357, 7.887, 23.047], [10.133, 4.388, 24.442], [8.839, 9.641, 24.813], [9.829, 7.916, 20.792], [3.631, 4.388, 22.853], [0.781, 6.138, 24.862], [4.572, 8.119, 12.658], [3.676, 5.764, 17.829], [8.991, 3.536, 11.26], [7.734, 7.854, 17.986], [6.428, 7.716, 18.753], [0.907, 5.552, 17.372], [2.057, 8.138, 15.623], [4.935, 1.269, 15.645], [1.085, 8.452, 16.684], [2.37, 5.415, 16.83], [7.859, 6.643, 17.051], [4.506, 0.531, 16.867], [11.129, 7.113, 17.438], [6.792, 2.336, 14.851], [4.774, 5.887, 16.838], [1.845, 0.413, 17.964], [1.781, 9.326, 17.867], [8.893, 7.85, 18.995], [4.608, 9.545, 16.825], [8.589, 1.298, 15.869], [2.4, 0.792, 19.3], [4.891, 2.288, 20.503], [7.724, 4.691, 14.958], [4.486, 7.78, 15.23], [3.298, 7.041, 18.571]]}, "run_times": ["melt and quench of 2 cells with the learned potential PET-MAD, 64 runs (169 atoms): 3,320 to 8,867 s each on 4 vCPUs (AMD EPYC).", "r²SCAN relaxation, 127 runs (169 atoms): 142 to 1,340 s each on 16 vCPUs (AMD EPYC, Intel Xeon).", "HSE06 single point, 4 runs (169 atoms): 420 to 1,516 s each on 16 vCPUs (AMD EPYC, Intel Xeon)."]}